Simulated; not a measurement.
{"formula": "SrPt2Bi2", "space_group": "P2_1/m", "property": "band gap", "method": {"name": "HSE06, without phonons or spin–orbit coupling, but for the values that name the coupling", "program": "dft", "known_error": "In our tests HSE06 closed several narrow gaps, of up to 0.3 eV, and an optical one of 0.75 eV. A zero can also be false where the real crystal has a lower symmetry."}, "caution": "The crystal's structure or ground state is in some doubt; see the notes after the results.", "structure": {"cell": {"a": 5.047, "b": 4.74, "c": 10.555, "beta": 94.17}, "sites": [["Sr", "2e", 0.2361, 0.25, 0.2401], ["Pt", "2e", 0.2666, 0.25, 0.6265], ["Pt", "2e", 0.8322, 0.25, 0.9989], ["Bi", "2e", 0.3142, 0.25, 0.8845], ["Bi", "2e", 0.752, 0.25, 0.5078]], "relaxed_in": "r²SCAN+rVV10", "starting_structure": "a calculated one, made by putting other elements into a structure from the Materials Project or the Crystallography Open Database and relaxing it with the learned potential PET-OMat"}, "values": {"band_gap_eV": 0.0, "band_gap_with_spin_orbit_eV": 0.0}, "measured": ["Measured on SrPt2Bi2 (CaBe2Ge2 type, P4/nmm): band gap 0 eV (a metal, no gap)."], "ground_state": {"method": "r²SCAN+rVV10", "program": "dft", "energy_above_hull_meV_per_atom": 25, "band_gap_eV": 0.0, "band_gap_with_spin_orbit_eV": 0.0, "magnetic_order": "none"}, "notes_on_the_results": {"notes": ["When HSE06 is made self-consistent with spin–orbit coupling, there is still no gap.", "The remaining notes are on the crystal's structure and ground state.", "Learned potentials relaxed some other structures of this formula and put them higher, and DFT didn't calculate them, so one may still be lower."]}, "run_times": {"this_property": ["HSE06 single point with band energies (10 atoms, 64 k-points, bands at 8 k-points): 42 s on 16 vCPUs (AMD EPYC).", "r²SCAN+SOC single point with band energies (10 atoms, 120 k-points, with a search for the band edges over many further k-points): 37 s on 16 vCPUs (AMD EPYC).", "HSE06+SOC single point with band energies (10 atoms, 64 k-points, bands at 3 k-points): 4.2 min on 32 vCPUs (AMD EPYC).", "r²SCAN single point (10 atoms, 40 k-points): 9 s on 4 vCPUs (AMD EPYC).", "r²SCAN single point (10 atoms, 360 k-points): 12 s on 16 vCPUs (AMD EPYC).", "r²SCAN single point with band energies (10 atoms, 180 k-points, bands at 282 k-points): 16 s on 16 vCPUs (AMD EPYC).", "Together these used 2.7 vCPU-hours."]}}